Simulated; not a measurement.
{"formula": "AgIn2Ga", "space_group": "P4/mmm", "property": "electric field gradients and quadrupole couplings", "method": {"name": "r²SCAN", "program": "dft", "known_error": "In our tests on 74 crystals, 83 quadrupole couplings of various elements lay typically 10% from the measured ones, and within 25% four times in five, though small ones can be far off."}, "notes": ["The gradients are for atoms at rest. Vzz is the tensor's principal value of largest size. A coupling is the size of eQVzz/h, for the isotope's tabulated quadrupole moment Q (Stone, IAEA, INDC(NDS)-0833, 2021).", "Spin–orbit coupling is left out, which can move the gradients at and beside In. In our tests it moved some heavy elements' by next to nothing, and Bi's in Bi₂Se₃ by over half."], "caution": "Some of these results are doubtful; see the notes after them.", "values": {"sites": {"Ag": {"Vzz_1e21_V_per_m2": -0.24, "asymmetry": 0.0}, "In": {"Vzz_1e21_V_per_m2": 0.53, "asymmetry": 0.0, "isotope": "115In", "quadrupole_coupling_size_MHz": 9.92, "highest_NQR_line_MHz": 1.65}, "Ga": {"Vzz_1e21_V_per_m2": -0.69, "asymmetry": 0.0, "Vzz_axis": "along c", "isotope": "69Ga", "quadrupole_coupling_size_MHz": 2.85, "highest_NQR_line_MHz": 1.42}}}, "structure": {"cell": {"a": 3.154, "c": 8.515}, "sites": [["Ag", "1a", 0, 0, 0], ["In", "2h", 0.5, 0.5, 0.2396], ["Ga", "1b", 0, 0, 0.5]], "relaxed_in": "r²SCAN", "starting_structure": "a calculated one from the Alexandria database"}, "ground_state": {"method": "r²SCAN", "program": "dft", "energy_above_hull_meV_per_atom": 105, "magnetic_order": "none"}, "notes_on_the_results": {"notes": ["At Ga, a coarser mesh of k-points changes the gradient by 14%.", "By Löwdin's projections, Ga's p orbital along the axis of Vzz holds 0.57 electrons, and the two across it 0.56 each on average. These counts move charge from anions to cations, so they compare only between sites with like neighbours, and to about 0.03 electron. In our tests an imbalance of under 0.2 electron followed the gradient poorly.", "At Ag and In, a coarser mesh of k-points may change the gradient by up to a quarter, or by 0.04 × 10²¹ V/m² where it is small."]}, "run_times": {"this_property": ["r²SCAN single point with electric field gradients (4 atoms, 11,664 k-points): 26 s on 16 vCPUs (Intel Xeon).", "r²SCAN single point with electric field gradients (4 atoms, 4,536 k-points): 40 s on 4 vCPUs (Intel Xeon).", "r²SCAN single point (4 atoms, 2,420 k-points): 43 s on 4 vCPUs (Intel Xeon).", "Together these used 12 vCPU-minutes."]}}